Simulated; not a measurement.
{"formula": "Rb3LiSe2", "space_group": "Ibam", "property": "relaxed structure and formation energy", "method": {"name": "r²SCAN+rVV10", "program": "dft"}, "notes": ["A learned potential took the relaxation's first steps, and DFT finished it. No distortion of lower symmetry was looked for, except any that an order of spins or orbitals brings, so the crystal may be unstable against one.", "The hull is built from a list of measured and predicted phases of these elements, in the same method. Most of those were relaxed by a learned potential and then loosely by DFT, which in a few left the potential's cell as it was.", "A label such as Rb1 counts that element's sites, in the structure's order.", "The formation energy is relative to bcc Rb, bcc Li and trigonal Se.", "Our list of phases has no other structure of this formula, so none was compared.", "The gap in r²SCAN+rVV10 is typically 20 to 30% too narrow, by our tests."], "values": {"formation_energy_eV_per_atom": -1.265, "energy_above_hull_meV_per_atom": 64, "cohesive_energy_eV_per_atom": 2.85, "band_gap_eV": 2.18, "gap_is_direct": false, "least_direct_gap_eV": 2.26, "density_g_per_cm3": 3.48, "volume_Å3_per_atom": 33.47, "magnetic_order": "none", "dimensions_of_bonding": 3, "is_polar": false, "nearest_neighbours_Å": {"Li–Se": 2.73, "Rb–Se": 3.33}, "neighbours": {"Rb1": "4 Se at 3.33 Å [RbSe₄, with angles of 84, 118 and 129°]", "Rb2": "4 Se (1 at 3.33, 1 at 3.42 and 2 at 3.60 Å) and 2 Li at 3.42 Å [RbSe₄, with angles of 84, 107, 124 and 145°; 1 more Se at 3.92 Å]", "Li": "4 Se at 2.73 Å [LiSe₄ tetrahedron, angles 102 to 117°]", "Se": "2 Li at 2.73 Å (78° apart) and 6 Rb (3 at 3.33, 1 at 3.42 and 2 at 3.60 Å)"}, "shortest_distances_of_other_pairs_Å": {"Rb–Rb": 3.44, "Li–Li": 3.44}, "lowest_mixture_of_other_formulas": [{"formula": "RbLiSe", "space_group": "P4/nmm", "share_of_atoms": 0.5, "formation_energy_eV_per_atom": -1.394, "structure_is_from": "the Materials Project"}, {"formula": "Rb2Se", "space_group": "Pnma", "share_of_atoms": 0.5, "formation_energy_eV_per_atom": -1.264, "structure_is_by_analogy": true}], "energy_above_that_mixture_meV_per_atom": 64}, "structure": {"cell": {"a": 8.078, "b": 14.447, "c": 6.883}, "sites": [["Rb", "4a", 0, 0, 0.25], ["Rb", "8j", 0.1962, 0.3272, 0], ["Li", "4b", 0.5, 0, 0.25], ["Se", "8j", 0.1946, 0.5987, 0]], "relaxed_in": "r²SCAN+rVV10", "before_relaxation": {"source": "a calculated one from the Alexandria database", "space_group": "Ibam", "cell": {"a": 8.288, "b": 14.644, "c": 7.001}, "sites": [["Rb", "4a", 0, 0, 0.25], ["Rb", "8j", 0.1846, 0.3249, 0], ["Li", "4b", 0.5, 0, 0.25], ["Se", "8j", 0.195, 0.5973, 0]]}}, "notes_on_the_results": {"notes": ["Through its 4 Se, Li shares edges with 2 Li. That count leaves out Rb.", "The Rb₂Se in the mixture lies 3 meV per atom below a measured form, which is in space group Fm-3m (COD 1535077).", "No moments survive from a start with parallel spins.", "The band gap is indirect, from the zone-boundary point k = (0.5, 0.5, 0) to Γ. The least direct gap lies at Γ. Here k is in the reciprocal axes of the conventional cell."], "on_the_method": {"known_error": "On compounds with a large volume per atom in our tests, it missed measured formation enthalpies by 0.06 eV per atom and volumes by 1.7% on average. Its competing phases and elements may have used any of our builds. Put on one zero, their energies agreed within 0.13 meV per atom in nine of ten, but about one magnetic run in fifty ended in another state."}}, "run_times": {"relaxation_and_ground_state": ["The learned potential PET-MAD, first guess at the structure, which DFT may not use (12 atoms): 9 s on 4 vCPUs (AMD EPYC).", "r²SCAN+rVV10 single point, 2 runs (12 atoms): 25 s (32 k-points, spin-polarised) and 26 s (120 k-points) on 4 vCPUs (Intel Xeon).", "r²SCAN+rVV10 relaxation (12 atoms, 32 k-points, 5 steps): 11 s on 16 vCPUs (Intel Xeon).", "r²SCAN+rVV10 single point with band energies (12 atoms, 32 k-points, bands at 59 k-points): 11 s on 16 vCPUs (Intel Xeon).", "r²SCAN+rVV10 single point with band energies (12 atoms, 32 k-points, bands at 19 k-points): 20 s on 4 vCPUs (Intel Xeon).", "Together these used 11 vCPU-minutes."]}}